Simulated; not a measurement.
{"material": "amorphous SiO₂/largely crystalline HfO₂ with an oxide layer of 75% Nb and 25% Be", "family": "dipole layers between amorphous silica and largely crystalline hafnia", "design": {"dopant": "Nb", "codopant": "Be", "share": 25}, "added_cations_1e14_per_cm2": {"Be": 1.81, "Nb": 5.44}, "method": "Learned potentials made this structure. NEP89 quenched the two films, and PET-MAD relaxed them, and then, with every mass set to 25 u, melted the middle of the stack at 5000 K, held it at 3200 K for 4.5 ps, cooled it to 1400 K in 9 ps and then to 100 K, and relaxed it. r²SCAN at 500 eV (PAW, Γ point, dipole correction) then relaxed it for up to 12 steps, towards 0.12 eV/Å. Atoms tagged 0 stayed where the potentials put them, and those tagged 2 moved as one body. The undoped stacks' and crystalline oxides' values were calculated beforehand in the DFT code, with the same PAW files. A threshold shift is the vacuum step of a blank, which is the same stack with a layer of HfO₂, less this stack's.", "check_against_measurements": "This method missed its check: for six elements, differences between mean shifts were 0.32 V off, where 0.25 was allowed and predicting no change gives 0.44. That supports a large change's direction, and not its size. The other quantities are unchecked. No measured shift was compared for Be. No measured shift was compared for Nb.", "limits": "There is no silicon channel, gate metal or fixed charge, and the layer was put at the interface by hand. The potentials have no explicit long-range electrostatics. PET-MAD's energies favour large dipoles more than r²SCAN's do, so it probably exaggerates differences between layers. The slab's free faces can set its gap. The melt's height is fixed by an assumed volume for each oxide, which the added thickness mostly repeats.", "note": "This is one small glass. Its step scatters from glass to glass by 0.6 to 1.2 V, depending on the layer, so only the mean of many is a prediction. A state's shares are as the DFT code divides it among the atoms, and another division would give other shares.", "zero_of_the_shifts": "The blank only adds HfO₂ to HfO₂, which should shift nothing, yet its vacuum step lies 0.26 ± 0.05 V from that of the stack with no layer, for an unknown cause. So the zero of these shifts is unsure by about that much, and those from the blank were mostly more negative than the measured ones. This layer's mean shift is negative from the blank and positive from the stack with no layer, so the calculation doesn't show which way it moves a threshold.", "threshold_shift_of_all_cells_V": {"mean": -0.161, "standard_error": 0.064, "cells": 128, "mean_from_the_stack_with_no_layer": 0.104}, "r2SCAN": {"vacuum_step_hafnia_less_silica_eV": -1.054, "slab_gap_eV": 2.913, "highest_filled_state_shares": {"Si": 0.0, "O": 0.95, "Hf": 0.05, "Nb": 0.0, "Be": 0.0}, "lowest_empty_state_shares": {"Si": 0.0, "O": 0.31, "Hf": 0.05, "Nb": 0.64, "Be": 0.0}, "threshold_shift_V": -0.799, "largest_force_left_eV_per_angstrom": 0.1, "dopants": {"Be": {"effective_coordination_number": 2.96, "oxygen_bond_angstrom": 1.546, "share_of_its_oxygens_on_Si": 0.5, "share_of_its_oxygens_on_Hf": 0.33}, "Nb": {"effective_coordination_number": 4.67, "oxygen_bond_angstrom": 1.921, "share_of_its_oxygens_on_Si": 0.11, "share_of_its_oxygens_on_Hf": 0.79}}, "Si_O_Si_bridges": 43, "oxygens_on_one_Si": 9, "O_O_bonds": 0}, "structure_from_the_learned_potentials": {"cell_angstrom": [10.5, 10.5, 29.0], "elements": "Si Si Si O O O O O Si O O O O O O O O O Si O Si O O O Si O O O O O Si O Si O O Si Si O Si Si Si O O O Si O O O Si O O Si O Si Si O O O O O O O O Si O O O Si Si O Si Si Hf O O Hf Hf O Hf O O O O O O Hf O Hf O Hf Hf O O Hf Hf O O O O Hf O O Hf O O O O Hf Hf Hf O Hf O O O O O Hf O O O O O Hf O Hf Hf O Hf O O O Hf O Hf O O O O O Hf O O O O O O O Nb Be O O Nb O O O O O O O O O O Be Nb Nb O Nb Nb", "tags": "1010001100100101101101001010101101011000111101100110110100011001010110001221222122211212222212121222111211211122111121211121212211112222212111211111111111111111111111111", "positions_angstrom": [[5.086, 9.364, 10.629], [5.356, 6.507, 5.786], [5.523, 1.534, 9.123], [4.18, 5.397, 5.625], [1.628, 4.806, 5.554], [1.114, 8.47, 7.72], [4.796, 2.347, 10.294], [6.682, 2.004, 12.087], [8.049, 5.33, 5.998], [6.78, 2.412, 8.451], [1.043, 8.766, 15.045], [6.089, 2.103, 5.934], [2.906, 4.525, 7.849], [3.41, 9.327, 13.8], [0.042, 10.028, 5.922], [8.554, 5.346, 15.221], [5.445, 6.157, 12.384], [6.75, 5.894, 5.193], [3.061, 5.566, 9.089], [5.556, 9.368, 12.195], [1.043, 8.726, 6.128], [5.466, 8.061, 9.727], [2.514, 9.02, 5.569], [9.442, 9.755, 8.254], [0.113, 1.767, 9.425], [4.476, 9.098, 7.472], [3.454, 9.395, 10.706], [7.927, 3.803, 6.506], [1.414, 10.395, 12.179], [8.487, 1.21, 6.703], [9.853, 4.257, 10.72], [4.564, 3.689, 12.402], [0.017, 8.71, 8.878], [0.112, 5.295, 11.704], [3.513, 2.834, 5.912], [2.55, 9.352, 15.171], [7.925, 2.82, 12.752], [0.571, 7.324, 5.468], [4.574, 1.642, 6.286], [4.758, 7.742, 8.306], [5.104, 2.286, 11.893], [0.39, 3.274, 9.811], [5.806, 0.083, 9.806], [4.329, 1.105, 12.697], [0.358, 5.767, 5.907], [10.015, 0.879, 10.539], [0.91, 9.315, 10.024], [5.62, 6.753, 7.369], [9.351, 6.058, 8.432], [1.692, 5.765, 9.91], [8.988, 4.966, 9.547], [4.083, 9.208, 5.892], [4.209, 5.194, 10.178], [1.525, 6.096, 11.499], [9.804, 0.37, 7.126], [9.677, 7.402, 9.266], [4.896, 7.964, 5.167], [0.142, 5.61, 7.527], [4.504, 1.344, 7.89], [8.875, 3.308, 11.515], [2.754, 5.478, 12.334], [0.369, 1.413, 7.83], [4.37, 0.25, 5.468], [4.291, 5.182, 11.837], [9.456, 5.36, 5.171], [8.129, 2.096, 18.882], [3.315, 7.041, 8.473], [1.946, 9.193, 11.282], [4.73, 10.182, 13.349], [8.207, 6.273, 7.318], [3.06, 4.377, 6.226], [7.349, 2.369, 6.915], [6.54, 7.126, 18.147], [9.931, 5.197, 23.777], [6.434, 8.004, 23.832], [8.326, 10.485, 19.609], [1.184, 9.155, 23.401], [9.933, 10.447, 23.778], [8.181, 3.905, 23.406], [9.746, 0.162, 18.035], [1.183, 7.685, 22.011], [1.181, 5.161, 21.819], [2.931, 5.198, 23.772], [1.12, 6.585, 18.174], [10.014, 9.108, 20.097], [2.933, 1.322, 22.302], [6.489, 8.294, 16.393], [8.184, 9.154, 23.406], [6.429, 2.755, 23.833], [6.432, 1.318, 22.308], [1.182, 3.905, 23.4], [8.18, 2.434, 22.019], [4.815, 2.936, 19.482], [2.933, 6.571, 22.302], [6.298, 2.262, 18.16], [4.691, 10.411, 21.82], [8.415, 6.349, 17.889], [2.933, 8.008, 23.828], [4.688, 5.162, 21.821], [4.683, 3.905, 23.403], [0.008, 6.635, 14.07], [2.741, 4.102, 18.911], [9.794, 7.677, 18.706], [8.183, 7.684, 22.016], [5.466, 10.387, 14.798], [10.031, 1.163, 20.224], [8.182, 5.158, 21.822], [2.815, 7.752, 18.246], [0.156, 5.036, 15.282], [1.029, 10.362, 19.631], [4.685, 7.686, 22.014], [9.93, 1.319, 22.305], [3.012, 6.349, 20.108], [2.764, 9.094, 19.729], [7.78, 7.475, 13.768], [6.064, 6.514, 20.041], [8.182, 10.409, 21.823], [6.59, 5.834, 14.032], [6.432, 5.195, 23.78], [9.764, 4.066, 16.988], [6.296, 5.773, 16.223], [0.271, 3.482, 14.286], [1.181, 10.41, 21.818], [9.974, 2.352, 18.132], [9.936, 8.007, 23.829], [4.538, 10.218, 19.77], [4.686, 9.155, 23.403], [1.18, 2.434, 22.011], [1.13, 5.225, 19.737], [2.962, 1.115, 20.129], [6.367, 0.66, 20.045], [10.033, 6.428, 20.187], [6.434, 6.569, 22.306], [4.683, 2.436, 22.013], [9.932, 6.57, 22.304], [6.433, 10.445, 23.781], [2.934, 10.448, 23.771], [8.75, 1.869, 13.724], [2.93, 2.757, 23.826], [7.853, 8.603, 18.869], [4.724, 5.035, 19.666], [6.831, 0.337, 17.363], [9.933, 2.757, 23.83], [0.135, 3.634, 19.439], [9.251, 9.243, 15.65], [1.6, 7.683, 11.805], [10.173, 1.53, 15.996], [5.037, 8.734, 18.48], [9.469, 8.2, 13.997], [9.9, 2.268, 14.601], [4.145, 3.133, 16.857], [6.424, 4.478, 18.415], [3.169, 2.342, 18.447], [7.164, 2.962, 16.464], [9.607, 9.371, 12.599], [4.586, 5.196, 14.608], [4.457, 0.821, 17.992], [3.467, 8.659, 16.385], [2.17, 5.172, 16.0], [4.283, 6.198, 17.831], [1.022, 9.032, 17.866], [7.264, 4.152, 13.381], [1.456, 1.516, 18.192], [10.422, 10.466, 11.813], [0.231, 10.25, 16.322], [7.833, 4.661, 16.82], [2.08, 0.283, 15.804], [3.969, 4.953, 16.249], [5.541, 9.779, 16.606]]}, "structure_after_r2SCAN": {"cell_angstrom": [10.5, 10.5, 29.0], "elements": "Si Si Si O O O O O Si O O O O O O O O O Si O Si O O O Si O O O O O Si O Si O O Si Si O Si Si Si O O O Si O O O Si O O Si O Si Si O O O O O O O O Si O O O Si Si O Si Si Hf O O Hf Hf O Hf O O O O O O Hf O Hf O Hf Hf O O Hf Hf O O O O Hf O O Hf O O O O Hf Hf Hf O Hf O O O O O Hf O O O O O Hf O Hf Hf O Hf O O O Hf O Hf O O O O O Hf O O O O O O O Nb Be O O Nb O O O O O O O O O O Be Nb Nb O Nb Nb", "tags": "1010001100100101101101001010101101011000111101100110110100011001010110001221222122211212222212121222111211211122111121211121212211112222212111211111111111111111111111111", "positions_angstrom": [[5.084, 9.397, 10.618], [5.356, 6.507, 5.786], [5.525, 1.554, 9.118], [4.18, 5.397, 5.625], [1.628, 4.806, 5.554], [1.114, 8.47, 7.72], [4.816, 2.4, 10.275], [6.686, 2.093, 12.119], [8.049, 5.33, 5.998], [6.78, 2.412, 8.451], [1.03, 8.947, 15.055], [6.089, 2.103, 5.934], [2.906, 4.525, 7.849], [3.396, 9.448, 13.774], [0.042, 10.028, 5.922], [8.541, 5.564, 15.154], [5.441, 6.281, 12.308], [6.75, 5.894, 5.193], [3.052, 5.572, 9.082], [5.536, 9.444, 12.19], [1.043, 8.726, 6.128], [5.46, 8.087, 9.724], [2.514, 9.02, 5.569], [9.442, 9.755, 8.254], [0.147, 1.812, 9.412], [4.476, 9.098, 7.472], [3.454, 9.439, 10.667], [7.927, 3.803, 6.506], [1.437, 10.452, 12.148], [8.487, 1.21, 6.703], [9.87, 4.293, 10.719], [4.601, 3.782, 12.386], [0.017, 8.71, 8.878], [0.114, 5.346, 11.699], [3.513, 2.834, 5.912], [2.528, 9.55, 15.136], [7.921, 2.947, 12.756], [0.571, 7.324, 5.468], [4.574, 1.642, 6.286], [4.758, 7.742, 8.306], [5.118, 2.374, 11.872], [0.415, 3.317, 9.809], [5.816, 0.112, 9.804], [4.298, 1.199, 12.631], [0.358, 5.767, 5.907], [10.034, 0.935, 10.519], [0.894, 9.335, 10.021], [5.62, 6.753, 7.369], [9.351, 6.058, 8.432], [1.686, 5.795, 9.899], [8.988, 4.968, 9.543], [4.083, 9.208, 5.892], [4.208, 5.213, 10.16], [1.526, 6.148, 11.484], [9.804, 0.37, 7.126], [9.679, 7.402, 9.266], [4.896, 7.964, 5.167], [0.142, 5.61, 7.527], [4.504, 1.344, 7.89], [8.902, 3.335, 11.511], [2.763, 5.536, 12.31], [0.369, 1.413, 7.83], [4.37, 0.25, 5.468], [4.301, 5.262, 11.813], [9.456, 5.36, 5.171], [8.13, 2.378, 18.84], [3.315, 7.041, 8.473], [1.952, 9.24, 11.258], [4.71, 10.3, 13.312], [8.207, 6.273, 7.318], [3.06, 4.377, 6.226], [7.349, 2.369, 6.915], [6.544, 7.42, 18.125], [9.93, 5.487, 23.732], [6.434, 8.294, 23.788], [8.323, 10.765, 19.572], [1.184, 9.445, 23.356], [9.932, 10.737, 23.733], [8.181, 4.195, 23.361], [9.751, 0.434, 18.008], [1.182, 7.975, 21.966], [1.18, 5.451, 21.774], [2.931, 5.488, 23.728], [1.114, 6.87, 18.131], [10.014, 9.39, 20.059], [2.932, 1.612, 22.258], [6.474, 8.557, 16.372], [8.184, 9.444, 23.361], [6.429, 3.045, 23.788], [6.431, 1.608, 22.263], [1.181, 4.195, 23.356], [8.18, 2.724, 21.974], [4.825, 3.226, 19.438], [2.933, 6.862, 22.258], [6.311, 2.544, 18.11], [4.69, 10.701, 21.775], [8.418, 6.653, 17.806], [2.933, 8.298, 23.783], [4.687, 5.452, 21.776], [4.682, 4.195, 23.358], [-0.022, 6.851, 14.025], [2.764, 4.41, 18.867], [9.791, 7.963, 18.67], [8.183, 7.974, 21.972], [5.437, 10.586, 14.75], [10.035, 1.457, 20.173], [8.181, 5.448, 21.778], [2.822, 8.024, 18.221], [0.172, 5.277, 15.27], [1.026, 10.643, 19.596], [4.684, 7.976, 21.97], [9.93, 1.609, 22.261], [3.011, 6.646, 20.063], [2.767, 9.393, 19.678], [7.733, 7.68, 13.738], [6.074, 6.793, 20.013], [8.181, 10.699, 21.778], [6.591, 6.006, 13.954], [6.431, 5.485, 23.735], [9.768, 4.346, 16.961], [6.275, 6.019, 16.136], [0.286, 3.722, 14.288], [1.18, 10.701, 21.774], [9.981, 2.613, 18.096], [9.935, 8.297, 23.784], [4.537, 10.511, 19.729], [4.686, 9.445, 23.359], [1.18, 2.724, 21.967], [1.13, 5.519, 19.696], [2.967, 1.418, 20.093], [6.363, 0.953, 20.003], [10.025, 6.705, 20.137], [6.433, 6.859, 22.262], [4.682, 2.726, 21.969], [9.931, 6.86, 22.26], [6.432, 10.735, 23.737], [2.933, 10.738, 23.727], [8.74, 2.067, 13.792], [2.93, 3.048, 23.782], [7.846, 8.888, 18.848], [4.729, 5.325, 19.627], [6.827, 0.617, 17.318], [9.932, 3.047, 23.785], [0.188, 3.907, 19.367], [9.235, 9.465, 15.639], [1.62, 7.731, 11.787], [10.19, 1.78, 15.988], [5.04, 9.018, 18.459], [9.421, 8.396, 13.998], [9.909, 2.51, 14.61], [4.127, 3.398, 16.808], [6.424, 4.782, 18.36], [3.178, 2.637, 18.418], [7.174, 3.237, 16.424], [9.587, 9.529, 12.588], [4.584, 5.381, 14.525], [4.445, 1.098, 17.948], [3.462, 8.924, 16.37], [2.208, 5.491, 15.954], [4.31, 6.49, 17.793], [1.023, 9.322, 17.831], [7.279, 4.326, 13.303], [1.477, 1.792, 18.14], [10.45, 10.55, 11.78], [0.22, 10.478, 16.288], [7.835, 4.943, 16.778], [2.053, 0.507, 15.706], [4.009, 5.221, 16.19], [5.534, 10.05, 16.578]]}, "run_times": ["melt and quench of 2 cells with the learned potential PET-MAD, 64 runs (169 atoms): 3,645 to 6,798 s each on 4 vCPUs (AMD EPYC).", "r²SCAN relaxation, 128 runs (169 atoms): 113 to 1,267 s each on 16 vCPUs (AMD EPYC, Intel Xeon).", "HSE06 single point, 4 runs (169 atoms): 490 to 841 s each on 16 vCPUs (AMD EPYC, Intel Xeon)."]}